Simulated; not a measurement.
{"formula": "AgBiTeSe", "space_group": "P6_3mc", "property": "dielectric response", "method": {"name": "r²SCAN perturbation theory for the field, and r²SCAN+rVV10 finite displacements for the vibrations, at 0 K", "program": "dft", "known_error": "In our tests of r²SCAN on salts of Pb or Bi, without spin–orbit coupling, the static permittivity was typically 17% from the measured one and up to 68% (12 crystals), and the electronic permittivity was typically 26% too low where it was over 10 (6 crystals)."}, "notes": ["r²SCAN can greatly overstate the polar distortion of a salt of Pb or Bi, and the frequencies and the static permittivity may then be well off.", "The indices and the reflectance, at normal incidence, hold well below the gap and above the vibrations, and the polarisability is by Clausius and Mossotti's relation. A single permittivity is a mean over directions, and the single index and the reflectance follow from the mean electronic permittivity. The principal indices are listed lowest first, and the birefringence is their spread.", "Tensors have x along a and y in the plane of a and b, and a Born tensor is that of the atom at its site's listed position, with a row for each direction of the field.", "The listed frequencies are harmonic, at Γ and transverse, with each degenerate set given once. Stability away from Γ wasn't calculated.", "The static permittivity is for a cell that keeps its shape, so it leaves out any part from a piezoelectric strain.", "The remaining notes are on the crystal's structure and ground state.", "The ground state's two gaps alone don't show whether spin–orbit coupling has inverted the bands.", "r²SCAN+rVV10 puts Cu's and Ag's filled d levels too high, so such a compound's gap is typically 0.6 to 1.1 eV too narrow, and can close.", "With spin–orbit coupling a gap in r²SCAN+rVV10 is usually too narrow, unless the bands are inverted, so it needn't be nearer the real one than the gap without."], "caution": "Some of these results are doubtful; see the notes after them.", "values": {"static_permittivity": 53.6, "electronic_permittivity": 16.9, "ionic_permittivity": 36.8, "refractive_index": 4.11, "principal_refractive_indices": [3.312, 4.451, 4.451], "birefringence": 1.139, "reflectance_below_the_gap": 0.37, "electronic_polarisability_Å3_per_formula_unit": 24.0, "static_permittivity_tensor": [[73.8, 0, 0], [0, 73.8, 0], [0, 0, 13.2]], "electronic_permittivity_tensor": [[19.8, 0, 0], [0, 19.8, 0], [0, 0, 11.0]], "born_charges_e": [{"site": "Ag", "mean": 1.66, "tensor": [[1.64, 0, 0], [0, 1.64, 0], [0, 0, 1.71]]}, {"site": "Bi", "mean": 5.48, "tensor": [[7.3, 0, 0], [0, 7.3, 0], [0, 0, 1.84]]}, {"site": "Te", "mean": -3.36, "tensor": [[-4.08, 0, 0], [0, -4.08, 0], [0, 0, -1.93]]}, {"site": "Se", "mean": -3.78, "tensor": [[-4.87, 0, 0], [0, -4.87, 0], [0, 0, -1.62]]}], "infrared_active_frequencies_cm-1": [55, 83, 106, 121, 133, 183], "permittivity_that_each_adds": [15.1, 20.3, 0.26, 0.27, 0.57, 0.23], "other_optical_frequencies_cm-1": [0, 60, 61, 83, 93, 129, 130, 191], "highest_polar_longitudinal_frequency_cm-1": 189}, "structure": {"cell": {"a": 4.369, "c": 14.462}, "sites": [["Ag", "2a", 0, 0, 0], ["Bi", "2b", "1/3", "2/3", 0.2229], ["Te", "2b", "1/3", "2/3", 0.5858], ["Se", "2a", 0, 0, 0.3213]], "relaxed_in": "r²SCAN+rVV10", "starting_structure": "a calculated one from the Alexandria database"}, "ground_state": {"method": "r²SCAN+rVV10", "program": "dft", "energy_above_hull_meV_per_atom": 42, "magnetic_order": "none"}, "notes_on_the_results": {"notes": ["The least direct gap is only 1.04 eV in r²SCAN+rVV10, whose gaps are usually too narrow, and spin–orbit coupling is left out, so the electronic permittivity and the figures that follow from it may be far off.", "Of the 36.8 that the ions add to the mean permittivity, 20.3 comes from the vibration at 83 cm⁻¹ (kinetic energy 39% Ag, 38% Se and 17% Te) and 15.1 from that at 55 cm⁻¹ (50% Bi, 29% Ag and 21% Te). The polar vibrations' mean frequency, weighted by what each adds and taken over inverse squares, is 68 cm⁻¹.", "The lowest optical vibration's kinetic energy is 53% Bi, 21% Ag, 15% Te and 11% Se, and the highest one's 77% Se and 14% Ag.", "The lowest frequency is too near zero to tell whether the crystal would distort, since for such a vibration a real one under 20 cm⁻¹ can't be told from an imaginary one.", "The stiffness against its softest strain is too small, or too uncertain, to tell whether the structure is mechanically stable.", "Spin–orbit coupling more than halves the gap in r²SCAN+rVV10, so these values, which leave it out, may be far off."]}, "run_times": {"this_property": ["r²SCAN+rVV10 finite-difference Γ-point phonons with their ground state (8 atoms, 147 k-points): 26 s on 16 vCPUs (AMD EPYC).", "r²SCAN DFPT permittivity and Born charges with their ground state (8 atoms, 147 k-points, 363-point k-mesh for the density and further k-points of its own for the field's response): 77 s on 16 vCPUs (Intel Xeon).", "Together these used 27 vCPU-minutes."]}}